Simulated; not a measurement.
{"formula": "RuOF", "space_group": "P4_12_12", "property": "band gap", "method": {"name": "HSE06, without phonons or spin–orbit coupling", "program": "dft", "known_error": "In our tests HSE06 closed several narrow gaps, of up to 0.3 eV, and an optical one of 0.75 eV. A zero can also be false where the real crystal has a lower symmetry."}, "notes": ["The calculation keeps the crystal's symmetry, so it could miss a gap that needs orbitals or charges to order, or atoms to pair."], "caution": "The crystal's structure or ground state is in some doubt; see the notes after the results.", "values": {"band_gap_eV": 0.0}, "structure": {"cell": {"a": 4.648, "c": 6.301}, "sites": [["Ru", "4a", 0.0302, 0.0302, 0], ["O", "4a", 0.3208, 0.3208, 0], ["F", "4a", 0.708, 0.708, 0]], "relaxed_in": "r²SCAN", "starting_structure": "a calculated one from the Open Quantum Materials Database"}, "ground_state": {"method": "r²SCAN", "program": "dft", "energy_above_hull_meV_per_atom": 118, "band_gap_eV": 0.0, "magnetic_order": "none"}, "notes_on_the_results": {"notes": ["The valence and conduction bands overlap, by at least 0.50 eV.", "The remaining notes are on the crystal's structure and ground state.", "The ground state's bands, in r²SCAN, touch or overlap only slightly, and that functional can close a real gap."]}, "run_times": {"this_property": ["HSE06 single point with band energies (12 atoms, 108 k-points, bands at 6 k-points): 22 s on 16 vCPUs (AMD EPYC).", "HSE06 single point (12 atoms, 108 k-points): 10 s on 16 vCPUs (AMD EPYC).", "Together these used 8.5 vCPU-minutes."]}}